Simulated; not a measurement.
{"formula": "Rb4Fe2S5", "space_group": "P-1", "property": "surface energy and band edges", "of": {"face": "(1 1 0)", "termination": "Rb, with 2 Rb at 0.24 Å beneath it as cut"}, "method": {"name": "r²SCAN+rVV10 on a slab, with HSE06 for the band edges that are marked so", "program": "dft", "known_error": "Magnets with a gap are untested, and on ten faces of other crystals ionisation energies were on average 0.8 eV too low in r²SCAN and 0.4 eV off in HSE06, and up to 1.7 and 1.1 too low."}, "notes": ["The slab was started in the crystal's magnetic order, and no other was tried at the face.", "The moments are sizes, for each element's outermost atoms, however deep those lie. Each is within a sphere whose radius is about 0.4 of its atom's shortest bond, so a change in that bond at the face changes the value by that alone.", "The cut breaks 13.2 Rb–S (3.20 to 3.76 Å) bonds per nm², for the two new faces together.", "The slab's atoms weren't shaken in DFT, so any distortion that orders the orbitals at the face may have been missed. In our tests with a U on six faces whose ions have a choice of orbitals, shaking lowered two surface energies, by 12 and 23%.", "The slab is bare and stoichiometric. A learned potential (PET-OMat) chose its cut and starting positions, from which r²SCAN+rVV10 relaxed it, with its middle held. A reconstruction may have been missed.", "The remaining notes are on the crystal's structure and ground state.", "Without a U, the gap in r²SCAN+rVV10 of a compound with moments on an open d shell can be several times too narrow.", "r²SCAN+rVV10 can choose the wrong magnetic order, or give one to a crystal that really has none."], "values": {"surface_energy_J_per_m2": 0.24, "ionisation_energy_eV": 3.59, "electron_affinity_eV": 2.3, "ionisation_energy_hse06_eV": 4.19, "electron_affinity_hse06_eV": 1.64, "gap_at_face_eV": 1.29, "tensile_surface_stress_averaged_over_directions_N_per_m": 0.2, "outer_atoms_move_out_from_slab_middle_A": {"Rb": -0.05}, "moment_within_spheres_of_topmost_atoms_μB": {"Fe": 3.42}, "their_moment_within_spheres_in_the_crystal_μB": {"Fe": 3.4}}, "structure": {"cell": {"a": 7.27, "b": 8.558, "c": 10.34, "alpha": 77.73, "beta": 85.51, "gamma": 81}, "sites": [["Rb", "2i", 0.0492, 0.1101, 0.2538], ["Rb", "2i", 0.2188, 0.575, 0.3713], ["Rb", "2i", 0.4033, 0.7902, 0.9898], ["Rb", "2i", 0.4161, 0.8342, 0.5838], ["Fe", "2i", 0.0915, 0.4188, 0.9043], ["Fe", "2i", 0.2689, 0.2341, 0.7174], ["S", "2i", 0.0861, 0.1614, 0.9025], ["S", "2i", 0.1476, 0.1975, 0.5368], ["S", "2i", 0.2034, 0.4485, 0.0932], ["S", "2i", 0.2694, 0.5023, 0.7226], ["S", "2i", 0.4491, 0.909, 0.259]], "relaxed_in": "r²SCAN+rVV10", "starting_structure": "a calculated one from the Materials Project", "slab": {"atoms": 66, "thickness_A": 17.6, "surface_cell": {"a": 10.33, "b": 10.34, "gamma": 83.1}}}, "ground_state": {"method": "r²SCAN+rVV10", "program": "dft", "energy_above_hull_meV_per_atom": 0, "magnetic_order": "antiferromagnetic"}, "run_times": {"this_property": ["The learned potential PET-OMat, first guess at the structure, which DFT may not use (22 atoms): 16 s on 4 vCPUs (AMD EPYC).", "The learned potential PET-OMat, screening and relaxations of candidate slabs, 3 runs (at most 96 atoms): from 1.8 min (1 face) to 6.0 min (13 faces) on 16 vCPUs, summing to 11 min.", "r²SCAN+rVV10 relaxation in a fixed cell, 6 runs (spin-polarised, cell with vacuum): from 66 s (44 atoms, 6 k-points, 5 steps) to 3.4 min (66 atoms, 4 k-points, 4 steps) on 16 vCPUs (Intel Xeon), summing to 15 min.", "r²SCAN+rVV10 single point, 12 runs (spin-polarised): from 26 s (22 atoms, 3×3×3 k-mesh) to 1.9 min (66 atoms, 9 k-points, cell with vacuum) on 16 vCPUs (Intel Xeon), summing to 12 min.", "r²SCAN+rVV10 single point with band energies, 4 runs (spin-polarised): from 15 s (22 atoms, 12 k-points, bands at 1 k-point) to 6.3 min (66 atoms, 6 k-points, bands at 17 k-points, cell with vacuum) on 16 vCPUs (Intel Xeon), summing to 16 min.", "HSE06 single point with band energies (22 atoms, 12 k-points, bands at 2 k-points, spin-polarised): 30 s on 32 vCPUs (AMD EPYC).", "HSE06 single point, 3 runs (44 atoms, spin-polarised, cell with vacuum): from 3.1 min (2 k-points) to 4.8 min (4 k-points) on 16 vCPUs (Intel Xeon), summing to 12 min.", "Together these used 18 vCPU-hours.", "These runs were for 3 cuts of its faces together."]}}